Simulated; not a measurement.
{"formula": "Sr2Sn", "space_group": "Pnma", "property": "surface energy and band edges", "of": {"face": "(1 0 1)", "termination": "Sr, with Sn at 0.40 Å beneath it as cut"}, "method": {"name": "r²SCAN on a slab, with HSE06 for the band edges that are marked so", "program": "dft", "known_error": "In our tests on ten faces, ionisation energies were on average 0.4 eV off in HSE06 and 0.8 in r²SCAN, and up to 1.1 and 1.7 too low (MgO), and seven faces' affinities 0.3 and 0.4 eV off on average, and up to 0.9 and 1.2; the surface energy is untested."}, "notes": ["The band edges given are the crystal's own.", "The surface stress is rough: in our test on one face of a metal, it went from 0.8 to 1.9 N/m with the mesh and the thickness.", "The cut breaks 16.9 Sr–Sr (3.95 to 4.47 Å) and 14.1 Sr–Sn (3.33 to 3.96 Å) bonds per nm², for the two new faces together.", "The Sr–Sr pairs were taken for bonds by their distances alone. Here those atoms are at most weakly bonded to each other, so those pairs are better read as contacts.", "The slab is bare and stoichiometric. A learned potential (PET-OMat) chose its cut and starting positions, from which r²SCAN relaxed it, with its middle held. A reconstruction may have been missed.", "The values leave out spin–orbit coupling."], "caution": "Some of these results are doubtful; see the notes after them.", "values": {"surface_energy_J_per_m2": 0.78, "ionisation_energy_eV": 3.05, "electron_affinity_eV": 2.53, "ionisation_energy_hse06_eV": 3.07, "electron_affinity_hse06_eV": 2.48, "work_function_eV": 2.91, "gap_at_face_eV": 0.0, "tensile_surface_stress_averaged_over_directions_N_per_m": 0.4, "outer_atoms_move_out_from_slab_middle_A": {"Sr": -0.1}}, "structure": {"cell": {"a": 8.462, "b": 5.377, "c": 10.102}, "sites": [["Sr", "4c", 0.0205, 0.25, 0.1793], ["Sr", "4c", 0.1544, 0.25, 0.5745], ["Sn", "4c", 0.2518, 0.25, 0.8941]], "relaxed_in": "r²SCAN", "starting_structure": "a measured one from the Crystallography Open Database", "slab": {"atoms": 36, "thickness_A": 19.5, "surface_cell": {"a": 5.38, "b": 13.18, "gamma": 90.0}}}, "ground_state": {"method": "r²SCAN", "program": "dft", "energy_above_hull_meV_per_atom": 0, "magnetic_order": "none"}, "notes_on_the_results": {"notes": ["The face has states of its own at the Fermi level. Moments or a larger reconstruction could open a gap and lower the energy.", "HSE06 was run on a mesh that is coarse for a slab with no gap, so its band edges are less sure.", "Another cut of this face gives 0.67 J/m².", "The remaining notes are on the crystal's structure and ground state.", "Learned potentials relaxed some other structures of this formula and put them higher, and DFT didn't calculate them, so one may still be lower.", "At its size, the gap in r²SCAN is typically 20 to 40% too narrow, by our tests, and can be under half the real one."]}, "run_times": {"this_property": ["The learned potential PET-OMat, first guess at the structure, which DFT may not use (12 atoms): 9 s on 4 vCPUs (AMD EPYC).", "The learned potential PET-OMat, screening and relaxations of candidate slabs, 3 runs (at most 128 atoms): from 51 s (1 face) to 4.1 min (13 faces) on 16 vCPUs (AMD EPYC), summing to 6.4 min.", "r²SCAN relaxation in a fixed cell, 11 runs (cell with vacuum): from 19 s (24 atoms, 15 k-points, 5 steps) to 62 s (36 atoms, 21 k-points, 4 steps) on 16 vCPUs (AMD EPYC), summing to 6.4 min.", "r²SCAN single point, 11 runs: from 18 s (24 atoms, 18 k-points, cell with vacuum) to 59 s (36 atoms, 24 k-points, cell with vacuum) on 16 vCPUs (AMD EPYC), summing to 5.7 min.", "r²SCAN single point, 8 runs: from 17 s (12 atoms, 72 k-points) to 54 s (24 atoms, 8 k-points, cell with vacuum) on 4 vCPUs (AMD EPYC), summing to 4.3 min.", "r²SCAN single point with band energies, 5 runs (36 atoms, cell with vacuum): from 48 s (18 k-points, bands at 18 k-points) to 84 s (55 k-points, bands at 18 k-points) on 16 vCPUs (AMD EPYC), summing to 5.2 min.", "r²SCAN single point with band energies, 2 runs (12 atoms, bands at 1 k-point): 16 s (32 k-points) and 16 s (54 k-points) on 4 vCPUs (AMD EPYC).", "HSE06 single point with band energies (12 atoms, 32 k-points, bands at 2 k-points): 21 s on 32 vCPUs (AMD EPYC).", "HSE06 single point, 5 runs (24 atoms, cell with vacuum): from 4.8 min (6 k-points) to 45 min (8 k-points) on 16 vCPUs (AMD EPYC), summing to 76 min.", "Together these used 27 vCPU-hours.", "These runs were for 5 cuts of its faces together."]}}